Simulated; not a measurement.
{"formula": "LiInSe2", "space_group": "Pna2_1", "property": "orbital make-up of the electronic states", "method": {"name": "r²SCAN+rVV10, with Löwdin's projections of the states", "program": "our DFT code", "known_error": "In our tests on 61 crystals, our DFT code and VASP agreed within 0.05 eV on a centre and 1 point on a share nine times in ten, but another choice of orbitals often changes a share by 10 to 60% of itself, and typically moves a centre by 0.1 eV, or by 0.3 for an early metal's d and 0.7 for a metal's p."}, "notes": ["Our DFT code projects the states on free atoms' orbitals, made orthogonal by Löwdin's method, and our own script averages over energy, so counts and shares are approximate.", "A shell's centre is the mean energy of the middle 80% of its filled states, over all its element's atoms, and its marks are the means around their 10% and 90% points. Its count includes its share of the bonds, so a formally empty shell has one too.", "Energies are from the valence-band top, and states are counted down to −17 eV. A shell may have gaps between its marks, so its centre is a mean and needn't be a level. Weight in a distant band can pull a mark far out, and the centre too.", "The shares of the highest filled and the lowest empty state are means over any states that are degenerate with them. Those within 0.3 eV can differ, since a flatter band nearby can outweigh that state.", "The rest of the states lies in shells that aren't named, such as most elements' outer s, or in no orbital, as between the atoms. At the lowest empty state it is so large that the named shells are a poor description. Most metals' empty p shells aren't projected on, so their neighbours' counts and shares take in part of that weight.", "These states are calculated without spin–orbit coupling, which would split In 5p and Se 4p.", "The remaining notes are on the crystal's structure and ground state.", "The gap in r²SCAN+rVV10 is typically 20 to 30% too narrow, by our tests."], "structure": {"cell": {"a": 7.22, "b": 8.419, "c": 6.824}, "sites": [["Li", "4a", 0.0872, 0.1233, 0], ["In", "4a", 0.0802, 0.6257, 0.0019], ["Se", "4a", 0.0811, 0.6307, 0.3823], ["Se", "4a", 0.0824, 0.121, 0.3722]], "relaxed_in": "r²SCAN+rVV10", "starting_structure": "a calculated one from the Materials Project"}, "values": {"filled_shells": {"In 5s": {"electrons_per_atom": 1.0, "centre_eV": -5.48, "lower_mark_eV": -12.1, "upper_mark_eV": -3.8}, "In 5p": {"electrons_per_atom": 1.6, "centre_eV": null, "lower_mark_eV": null, "upper_mark_eV": -1.3}, "Se 4p": {"electrons_per_atom": 4.8, "centre_eV": -1.58, "lower_mark_eV": -3.9, "upper_mark_eV": -0.5}}, "shares_within_0.3_eV_of_the_valence_band_top_percent": {"Se 4p": 97, "In 5p": 1, "the rest": 2}, "shares_within_0.3_eV_of_the_conduction_band_bottom_percent": {"Se 4p": 31, "In 5s": 29, "In 5p": 1, "the rest": 39}, "shares_of_the_highest_filled_state_percent": {"Se 4p": 98, "the rest": 2}, "shares_of_the_lowest_empty_state_percent": {"In 5s": 28, "Se 4p": 26, "the rest": 46}}, "ground_state": {"method": "r²SCAN+rVV10", "program": "our DFT code", "energy_above_hull_meV_per_atom": 0, "magnetic_order": "none"}, "notes_on_the_results": {"notes": ["Part of In 5p lies far down, among the s bands, which pull its lower mark down to −11.8 eV, and can pull its centre too, which comes out at −4.53 eV, so neither is given as a value."]}, "run_times": {"this_property": ["Our DFT code, r²SCAN+rVV10 single point with density of states (16 atoms, 48 k-points, 448-point k-mesh for the density of states): 59 s on 16 vCPUs (AMD EPYC)."]}}